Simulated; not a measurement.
{"formula": "Mg3Pd2Sn", "space_group": "P4/mmm", "property": "plasma frequency and Fermi velocity", "method": {"name": "r²SCAN", "program": "The DFT code and BoltzTraP2 26.3.1", "known_error": "In our tests on 28 metals, its plasma frequencies missed the measured ones by 13% in the median and were mostly too high, most of all in the magnets Fe and FeSn, at 1.7 and 2.6 times the measured."}, "notes": ["BoltzTraP2 interpolated the bands from 1144 irreducible k-points. The sums over the Fermi surface are at 300 K, without spin–orbit coupling. The plasma frequency is Drude's, unscreened. All electrons are taken to have one mean free path λ, which isn't calculated. Correlations that make electrons heavier are left out."], "structure": {"cell": {"a": 3.111, "c": 11.323}, "sites": [["Mg", "1a", 0, 0, 0], ["Mg", "2g", 0, 0, 0.2877], ["Pd", "2h", 0.5, 0.5, 0.1457], ["Sn", "1d", 0.5, 0.5, 0.5]], "relaxed_in": "r²SCAN", "starting_structure": "a calculated one from the Alexandria database"}, "values": {"plasma_frequency_eV": 6.95, "rms_fermi_velocity_1e5_m_per_s": 9.99, "resistivity_times_mean_free_path_1e-16_ohm_m2": 11.5, "lowest_plasma_frequency_eV": 6.45, "highest_plasma_frequency_eV": 7.19, "resistivity_times_mean_free_path_along_best_axis_1e-16_ohm_m2": 10.6, "resistivity_times_mean_free_path_along_worst_axis_1e-16_ohm_m2": 14.2}, "ground_state": {"method": "r²SCAN", "program": "dft", "energy_above_hull_meV_per_atom": 43, "magnetic_order": "none"}, "notes_on_the_results": {"notes": ["The plasma frequency is 7.19 eV in the ab plane and 6.45 along c, with a root mean square of 6.95. On their own k-mesh, these sums have 0.34 states per eV and atom at the Fermi level.", "The resistivity times λ is 10.6 × 10⁻¹⁶ Ω m² in the ab plane and 14.2 along c, with a harmonic mean of 11.5."]}, "run_times": {"this_property": ["r²SCAN single point with band energies, 5 runs (6 atoms, 392 k-points): from 12 s (bands at 84 k-points) to 29 s (bands at 320 k-points) on 4 vCPUs (AMD EPYC), summing to 99 s.", "r²SCAN single point with band energies, 2 runs (6 atoms, 392 k-points): 8 s (bands at 455 k-points) and 12 s (bands at 1,144 k-points) on 16 vCPUs (AMD EPYC).", "BoltzTraP2, band interpolation and Boltzmann transport, 4 runs (6 atoms, 5 bands): from 10 s (455 irreducible k-points) to 16 s (1,144 irreducible k-points) on 4 vCPUs (Intel Xeon), summing to 50 s.", "Together these used 15 vCPU-minutes."]}}